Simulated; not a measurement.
{"formula": "C49H26", "space_group": "P1", "property": "band gap", "method": {"name": "HSE06, without phonons or spin–orbit coupling, but for the values that name the coupling", "program": "dft", "known_error": ""}, "notes": ["HSE06's band edges were sought on its k-mesh, at points where the ground state's bands lie at or near their edges, and where its own levels pointed to a narrower gap. So a place that symmetry doesn't fix is usually taken from those bands, and is only rough.", "Coordinates of k are in the reciprocal axes of the conventional cell."], "structure": {"cell": {"a": 7.303, "b": 10.319, "c": 11.533, "alpha": 116.36, "beta": 104.88, "gamma": 91.97}, "sites": [["C", "1a", 0, 0, 0], ["C", "1a", 0.0027, 0.0715, 0.1383], ["C", "1a", 0.0311, 0.0854, 0.9384], ["C", "1a", 0.0396, 0.2252, 0.2094], ["C", "1a", 0.0671, 0.2376, 0.0109], ["C", "1a", 0.0723, 0.3074, 0.1466], ["C", "1a", 0.2833, 0.2232, 0.7092], ["C", "1a", 0.2832, 0.1471, 0.5749], ["C", "1a", 0.3237, 0.2231, 0.5085], ["C", "1a", 0.3227, 0.3755, 0.7767], ["C", "1a", 0.3542, 0.7433, 0.2554], ["C", "1a", 0.3647, 0.4547, 0.712], ["C", "1a", 0.3673, 0.3766, 0.5751], ["C", "1a", 0.405, 0.6096, 0.7833], ["C", "1a", 0.4229, 0.4551, 0.5124], ["C", "1a", 0.4382, 0.7424, 0.8484], ["C", "1a", 0.4527, 0.6086, 0.2046], ["C", "1a", 0.4512, 0.9517, 0.0613], ["C", "1a", 0.4729, 0.8961, 0.9317], ["C", "1a", 0.4871, 0.5305, 0.4705], ["C", "1a", 0.4823, 0.1016, 0.1464], ["C", "1a", 0.5222, 0.8723, 0.3455], ["C", "1a", 0.5295, 0.9959, 0.8878], ["C", "1a", 0.5321, 0.1989, 0.102], ["C", "1a", 0.5603, 0.9382, 0.7595], ["C", "1a", 0.5568, 0.147, 0.9744], ["C", "1a", 0.5692, 0.6354, 0.4455], ["C", "1a", 0.5882, 0.8736, 0.6497], ["C", "1a", 0.6131, 0.7848, 0.5244], ["C", "1a", 0.6245, 0.6389, 0.3278], ["C", "1a", 0.6719, 0.8109, 0.4182], ["C", "1a", 0.8001, 0.3131, 0.7467], ["C", "1a", 0.811, 0.5831, 0.2968], ["C", "1a", 0.7986, 0.2547, 0.6124], ["C", "1a", 0.8505, 0.5269, 0.9689], ["C", "1a", 0.8564, 0.5905, 0.0877], ["C", "1a", 0.8501, 0.4646, 0.8327], ["C", "1a", 0.8616, 0.6644, 0.2232], ["C", "1a", 0.85, 0.3456, 0.562], ["C", "1a", 0.8871, 0.8655, 0.4441], ["C", "1a", 0.9015, 0.8137, 0.3007], ["C", "1a", 0.8983, 0.5583, 0.7804], ["C", "1a", 0.8993, 0.4961, 0.6457], ["C", "1a", 0.94, 0.9094, 0.2514], ["C", "1a", 0.9391, 0.7125, 0.8612], ["C", "1a", 0.9714, 0.6376, 0.4286], ["C", "1a", 0.9697, 0.9873, 0.2017], ["C", "1a", 0.9673, 0.8452, 0.926], ["C", "1a", 1.0099, 0.7827, 0.5051], ["H", "1a", 0.0502, 0.5623, 0.4548], ["H", "1a", 0.0438, 0.279, 0.3151], ["H", "1a", 0.0266, 0.0298, 0.8327], ["H", "1a", 0.1211, 0.8393, 0.6024], ["H", "1a", 0.0914, 0.3021, 0.9617], ["H", "1a", 0.102, 0.4261, 0.2038], ["H", "1a", 0.2529, 0.1639, 0.7615], ["H", "1a", 0.2534, 0.0282, 0.5221], ["H", "1a", 0.2682, 0.7336, 0.3169], ["H", "1a", 0.2565, 0.7558, 0.1732], ["H", "1a", 0.3238, 0.1638, 0.404], ["H", "1a", 0.3216, 0.436, 0.881], ["H", "1a", 0.3575, 0.5054, 0.1675], ["H", "1a", 0.4063, 0.8743, 0.0924], ["H", "1a", 0.4649, 0.1433, 0.2465], ["H", "1a", 0.4796, 0.9685, 0.4172], ["H", "1a", 0.5044, 0.6022, 0.1215], ["H", "1a", 0.5495, 0.3158, 0.1671], ["H", "1a", 0.5832, 0.9054, 0.2836], ["H", "1a", 0.5993, 0.2233, 0.9411], ["H", "1a", 0.7591, 0.2419, 0.7854], ["H", "1a", 0.7538, 0.1379, 0.5465], ["H", "1a", 0.7894, 0.4648, 0.2335], ["H", "1a", 0.8476, 0.2991, 0.4567], ["H", "1a", 0.9282, 0.984, 0.505], ["H", "1a", 0.9348, 0.5692, 0.6076]], "relaxed_in": "r²SCAN+rVV10", "starting_structure": "a measured one from the Crystallography Open Database"}, "values": {"band_gap_eV": 2.04, "gap_type": "indirect", "valence_top_at": "near k = (0.16, 0.15, −0.45)", "conduction_bottom_at": "Γ", "least_direct_gap_eV": 2.09, "least_direct_gap_at": "zone-boundary point k = (0.5, 0, −0.5)", "band_gap_with_spin_orbit_eV": 2.04}, "ground_state": {"method": "r²SCAN+rVV10", "program": "dft", "energy_above_hull_meV_per_atom": 345, "band_gap_eV": 1.47, "magnetic_order": "none"}, "notes_on_the_results": {"notes": ["At their nearest, the two edges' k-points lie 0.26 Å⁻¹ apart.", "Spin–orbit coupling doesn't change the gap in r²SCAN on this structure, and so is taken not to change HSE06's.", "The remaining notes are on the crystal's structure and ground state.", "Its volume ends 5% smaller than in the measured structure from which it began. The calculation leaves out thermal and zero-point expansion."]}, "run_times": {"this_property": ["HSE06 single point with band energies (75 atoms, 12 k-points, bands at 8 k-points): 89 s on 32 vCPUs (Intel Xeon).", "r²SCAN single point, 2 runs (75 atoms): 21 s (16 k-points) and 92 s (72 k-points) on 16 vCPUs (Intel Xeon).", "r²SCAN single point with band energies, 3 runs (75 atoms, 16 k-points): from 35 s (bands at 15 k-points) to 2.1 min (bands at 52 k-points) on 16 vCPUs (Intel Xeon), summing to 3.9 min.", "r²SCAN+SOC single point with band energies (75 atoms, 16 k-points, with a search for the band edges over many further k-points): 7.6 min on 16 vCPUs (Intel Xeon).", "Together these used 4.3 vCPU-hours.", "Of these, the runs added for a study of the band edges with spin–orbit coupling (methods run: r²SCAN, r²SCAN+SOC) used 3.6 vCPU-hours.", "A calculation may also rest on runs that weren't added for it."]}}